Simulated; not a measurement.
{"formula": "Fe3CoNi6", "space_group": "P2_1/m", "property": "orbital make-up of the electronic states", "method": {"name": "r²SCAN, with Löwdin's projections of the states", "program": "our DFT code", "known_error": "In our tests on 61 crystals, our DFT code and VASP agreed within 0.05 eV on a centre and 1 point on a share nine times in ten, but another choice of orbitals often changes a share by 10 to 60% of itself, and typically moves a centre by 0.1 eV, or by 0.3 for an early metal's d and 0.7 for a metal's p."}, "notes": ["Our DFT code projects the states on free atoms' orbitals, made orthogonal by Löwdin's method, and our own script averages over energy, so counts and shares are approximate.", "A shell's centre is the mean energy of the middle 80% of its filled states, over all its element's atoms, and its marks are the means around their 10% and 90% points. Its count includes its share of the bonds, so a formally empty shell has one too.", "Energies are from the Fermi level, and states are counted down to −12 eV. A shell may have gaps between its marks, so its centre is a mean and needn't be a level. Weight in a distant band can pull a mark far out, and the centre too.", "Densities of states are of both spins, and are converged to about 5%, except beside narrow peaks and in dips. Those at the Fermi level are averaged over about 0.1 eV, so beside a steep edge they take in its tail.", "The rest of the states lies in shells that aren't named, such as most elements' outer s, or in no orbital, as between the atoms. Most metals' empty p shells aren't projected on, so their neighbours' counts and shares take in part of that weight.", "The remaining notes are on the crystal's structure and ground state.", "r²SCAN puts the magnetic metals Cr, Fe and Co too low in energy beside many of their compounds, so one that has been made can seem unstable, most of all where that element is among its competing phases.", "r²SCAN can give a metal moments that are too large, or that the real one lacks, and can choose the wrong order."], "structure": {"cell": {"a": 6.633, "b": 4.041, "c": 8.632, "beta": 109.07}, "sites": [["Fe", "2e", 0.0881, 0.25, 0.2348], ["Fe", "2e", 0.2971, 0.25, 0.0291], ["Fe", "2e", 0.694, 0.25, 0.6284], ["Co", "2e", 0.9021, 0.25, 0.4366], ["Ni", "2e", 0.1044, 0.25, 0.733], ["Ni", "2e", 0.2996, 0.25, 0.5365], ["Ni", "2e", 0.4983, 0.25, 0.3293], ["Ni", "2e", 0.4999, 0.25, 0.8318], ["Ni", "2e", 0.6947, 0.25, 0.1356], ["Ni", "2e", 0.8965, 0.25, 0.9325]], "relaxed_in": "r²SCAN", "starting_structure": "a calculated one from the Alexandria database"}, "values": {"filled_shells": {"Fe 3d": {"electrons_per_atom": 6.7, "centre_eV": -3.3, "lower_mark_eV": -5.3, "upper_mark_eV": -1.0}, "Co 3d": {"electrons_per_atom": 7.7, "centre_eV": -2.86, "lower_mark_eV": -4.9, "upper_mark_eV": -1.0}, "Ni 3d": {"electrons_per_atom": 8.8, "centre_eV": -2.46, "lower_mark_eV": -4.4, "upper_mark_eV": -1.1}}, "states_at_the_fermi_level_per_eV_per_atom": 0.62, "mean_states_per_eV_per_atom_in_ranges_from_the_fermi_level": {"−1.5 to 0 eV": 1.29, "−0.3 to 0 eV": 0.6, "0 to 0.3 eV": 0.64, "0 to 1.5 eV": 0.89}, "shares_at_the_fermi_level_percent": {"Ni 3d": 46, "Fe 3d": 30, "Co 3d": 8, "the rest": 15}, "states_at_the_fermi_level_per_eV_per_atom_of_its_element": {"Fe 3d": 0.61, "Co 3d": 0.52, "Ni 3d": 0.48}}, "ground_state": {"method": "r²SCAN", "program": "our DFT code", "energy_above_hull_meV_per_atom": 72, "magnetic_order": "ferromagnetic"}, "notes_on_the_results": {"notes": ["Within 1.5 eV of the Fermi level the density of states, per eV and atom and averaged over about 0.1 eV, is highest (3.56) at −1.45 eV. It stays above half of that from −1.98 to −1.23 eV, which reaches beyond those 1.5 eV. Within 1.5 eV of the Fermi level it is lowest (0.52) at −0.30 eV."]}, "run_times": {"this_property": ["Our DFT code, r²SCAN single point with density of states (20 atoms, 270 k-points, 1,408-point k-mesh for the density of states, spin-polarised): 14 min on 16 vCPUs (Intel Xeon)."]}}